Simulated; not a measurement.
{"formula": "BaHfN2", "space_group": "P4/nmm", "property": "point defect", "of": {"defect": "interstitial Hf"}, "method": {"name": "HSE06 supercell at one k-point, with the atoms held where r²SCAN left them after a search in PBEsol, and corrected for its size", "program": "VASP 6.6.1, with our DFT code for the band gap and the permittivities, and pydefect 0.10.1 for the correction", "known_error": "This sort of defect wasn't checked systematically, but donors' levels deeper than 0.1 eV were 0.3 eV from measured ones on average, and anion vacancies' 0.5 eV."}, "notes": ["Charges from +4 to +2 were calculated, in a supercell of 64 atoms whose images lie 11.7 Å apart. There, at one mean-value k-point, away from Γ, VASP relaxed eight defect structures with PBEsol, and then, with r²SCAN, the best at each charge that the defect held. A relaxation stops, often at its first step in the second functional, once it is predicted to gain under 4 meV more in the first or 8 meV in the second, and that gain is counted. One that runs out of steps may have up to 50 meV left. The size correction (after Kumagai and Oba) uses a static permittivity of 20 to 31 by axis.", "Only its likeliest places were calculated, so a lower one may have been missed. Only the nearest neighbours are listed, so longer bonds may be left out.", "A shallow level's depth isn't the hybrid's own, since the model takes its mass and permittivity from the study in r²SCAN.", "The remaining notes are on the crystal's structure and ground state.", "The gap in r²SCAN is typically 20 to 30% too narrow, by our tests."], "caution": "Some of these results are doubtful; see the notes after them.", "structure": {"origin_choice": 2, "cell": {"a": 4.132, "c": 8.394}, "sites": [["Ba", "2c", 0.25, 0.25, 0.3486], ["Hf", "2c", 0.25, 0.25, 0.9145], ["N", "2a", 0.75, 0.25, 0], ["N", "2c", 0.25, 0.25, 0.679]], "relaxed_in": "r²SCAN", "starting_structure": "a calculated one from the Materials Project"}, "values": {"host_band_gap_eV": 2.29, "stable_charges": [4, 3, 2, 1, 0], "further_charges_may_be_stable": true, "transition_levels": [{"charges": "+4/+3", "above_valence_band_eV": 2.19, "below_conduction_band_eV": 0.1, "kind": "shallow donor"}, {"charges": "+3/+2", "above_valence_band_eV": 2.23, "below_conduction_band_eV": 0.06, "kind": "shallow donor"}, {"charges": "+2/+1", "above_valence_band_eV": 2.26, "below_conduction_band_eV": 0.02, "kind": "shallow donor"}, {"charges": "+1/0", "above_valence_band_eV": 2.29, "below_conduction_band_eV": 0.0, "kind": "shallow donor"}]}, "ground_state": {"method": "r²SCAN", "program": "our DFT code", "energy_above_hull_meV_per_atom": 0, "magnetic_order": "none"}, "notes_on_the_results": {"notes": ["VASP then ran HSE06 on two of the defect's structures and on the perfect cell, with the atoms held. Those are the states that were stable in r²SCAN or might become so, and the hybrid hasn't tested any other charge. The valence-band top is the perfect cell's highest level, moved by r²SCAN's step from its k-point to the true top, and the gap of 2.3 eV is HSE06's by our DFT code. These values leave out spin–orbit coupling, which narrows the ground state's gap by 0.07 eV.", "As the Fermi level rises through the gap, the defect's charge goes from +4 to +3, then +2, then +1, then 0. (+4/+3) is shallow: no deeper state of its electron was found, and a hydrogen-like model with a calculated band mass of 0.33 free-electron masses binds it by roughly 0.097 eV. (+3/+2) is shallow: no deeper state of its electron was found, and a hydrogen-like model with a calculated band mass of 0.33 free-electron masses binds it by roughly 0.055 eV. (+2/+1) is shallow: no supercell had that charge, and a hydrogen-like model with a calculated band mass of 0.33 free-electron masses binds it by roughly 0.024 eV. (+1/0) is shallow: no supercell had that charge, and a hydrogen-like model with a calculated band mass of 0.33 free-electron masses binds it by under 0.01 eV. No negative state was found to be stable in the gap.", "Counting from the valence-band top, the study from r²SCAN's energies, in the same gap, has (+4/+3) shallow, about 0.097 eV from the conduction-band bottom by a hydrogen-like model; (+3/+2) shallow, about 0.055 eV from the conduction-band bottom by a hydrogen-like model; (+2/+1) shallow, about 0.024 eV from the conduction-band bottom by a hydrogen-like model; (+1/0) shallow, under 0.01 eV from the conduction-band bottom by a hydrogen-like model.", "At a charge of +4, it has 4 N at 2.09 Å.", "In HSE06 some of the charge is in a band at a charge of +3, so that state is left out.", "Where Hf has a partly filled d or f shell, its levels are less sure, since its structures and spins are r²SCAN's, and a hybrid too can misplace such a shell. No run was made at a charge of +1 and 0, so a deeper state there isn't ruled out. No run was made at a negative charge, since the search stops where PBEsol shows no level of the defect's own for more electrons, so such a state isn't ruled out.", "These further numbers aren't settled. A state at a charge of +3 isn't counted, since some of the charge is in a band. If it is counted, then by HSE06's own states, at +4 and +3, (+4/+3) lies 0.04 eV below the conduction-band bottom. The energy of so spread an electron depends on the cell. At its one k-point, the perfect crystal's lowest empty level lies 0.51 eV above the conduction-band bottom, and the electron gains up to 0.11 eV by exchange with itself."]}, "run_times": {"this_property": ["Our DFT code, r²SCAN single point (8 atoms, 64 k-points): 10 s on 4 vCPUs (Intel Xeon Platinum 8488C).", "Our DFT code, HSE06 single point with band energies (8 atoms, 64 k-points, bands at 1 k-point): 25 s on 16 vCPUs (AMD EPYC).", "Our DFT code, r²SCAN single point with band energies (8 atoms, 128 k-points, bands at 4 k-points): 8 s on 4 vCPUs (AMD EPYC).", "Our DFT code, r²SCAN DFPT Γ-point phonons, permittivity and Born charges with their ground state (8 atoms, 100 k-points, further k-points of its own for the field's response): 25 s on 16 vCPUs (AMD EPYC).", "pydefect, finite-size charge corrections, 13 runs: 2 s each on 4 vCPUs (Intel Xeon), summing to 26 s.", "Its runs, timed or not, include those on the perfect crystal, and the semilocal search for the defect's structures."]}}